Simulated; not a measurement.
{"formula": "InTe", "space_group": "Fm-3m", "property": "the phonon spectrum, its stability, and the vibrational entropy and zero-point energy", "method": {"name": "harmonic phonons, starting from the crystal as relaxed in r²SCAN+rVV10", "program": "dft", "settings": {"functional": "r2SCAN"}, "run_in": "r²SCAN+rVV10", "by_quantity": ["standard entropy: r²SCAN+rVV10, harmonic, at 298 K", "heat capacity: r²SCAN+rVV10, harmonic, at constant volume, at 298 K", "highest phonon at Γ without LO–TO splitting: r²SCAN+rVV10, harmonic"], "in_general": "Force constants come from frozen waves, after relaxing the crystal again if the functional is another, and the LO–TO splitting from Born charges. Anharmonicity is left out, so a structure that heat keeps stable can have imaginary modes. Soft modes depend strongly on the cell, and therefore on the functional. Nine in ten simple crystals' entropies lie within 6% of measured ones (76 tests; CRC Handbook; Robie and Hemingway, 1995). The DFT code gives the forces and Born charges. Our own scripts find the force constants and frequencies at the calculated wavevectors. phonopy interpolates between them, and the scripts sum over its modes."}, "notes": ["Dispersion: every mode's frequency in cm⁻¹ along three lines from Γ, in the reciprocal axes of the conventional cell, up to the wave that doubles the primitive cell. A point with * is interpolated."], "structure": {"cell": {"a": 6.19}, "sites": [["In", "4a", 0, 0, 0], ["Te", "4b", 0.5, 0.5, 0.5]], "relaxed_in": "r²SCAN+rVV10", "starting_structure": "a measured one from the Crystallography Open Database"}, "values": {"has_no_imaginary_phonon_by_r²SCAN+rVV10": true, "lowest_optical_phonon_at_Γ_(negative_if_imaginary)_by_r²SCAN+rVV10_in_cm⁻¹": 87, "highest_phonon_at_Γ_without_the_LO_shift_by_r²SCAN+rVV10_in_cm⁻¹": 87, "lowest_phonon_among_the_waves_that_double_the_cell_(negative_if_imaginary)_by_r²SCAN+rVV10_in_cm⁻¹": 35, "most_imaginary_phonon_(negative_or_0_if_there_is_none)_by_r²SCAN+rVV10_in_cm⁻¹": 0, "top_of_the_phonon_spectrum_by_r²SCAN+rVV10_in_cm⁻¹": 121, "mean_phonon_frequency_by_r²SCAN+rVV10_in_cm⁻¹": 82, "ratio_of_the_lowest_phonon_gap's_upper_edge_to_its_lower_(1_if_there_is_no_gap)_by_r²SCAN+rVV10": 1, "zero-point_energy_by_r²SCAN+rVV10_in_meV_per_atom": 15.2, "vibrational_entropy_at_298_K_by_r²SCAN+rVV10_in_J/(K·mol_of_atoms)": 49.8, "harmonic_heat_capacity_at_298_K_by_r²SCAN+rVV10_in_J/(K·mol_of_atoms)": 24.6}, "notes_on_the_results": {"notes": ["Harmonic phonons with r²SCAN+rVV10, by frozen waves at 8 distinct wavevectors, interpolated by phonopy from a superlattice that is at least 17 Å across. The electrons are smeared by 0.15 eV, which weakens any anomaly that comes from the Fermi surface.", "Stability: no mode is imaginary at the wavevectors that were calculated, and the interpolation finds none between them, though it can miss a weak instability to a uniform strain.", "At Γ the optical modes are at 87 (×3) cm⁻¹. The whole spectrum's top is 121 cm⁻¹.", "On the zone's boundary, where a wave doubles the cell, the lowest mode at each point is 35 cm⁻¹ at X and 82 cm⁻¹ at L. The softest has 60% of its kinetic energy on In and 40% on Te, and moves the atoms mostly across the wavevector. In moves furthest.", "The spectrum has no gap wider than 6 cm⁻¹.", "The mean frequency is 82 cm⁻¹. By element it is 80 for In and 84 for Te. At 298 K the root-mean-square displacement along one axis is 0.131 Å for In and 0.121 Å for Te.", "The zero-point energy is 15.2 meV per atom, and the vibrational free energy, with it, is −76 meV per atom at 298 K, −262 at 600 K and −568 at 1000 K. At 298 K the entropy is 49.8 and the heat capacity at constant volume 24.6 J/(K·mol of atoms), which is 99% of 3R. These leave out anharmonicity, thermal expansion and the electrons' part.", "Along (ζ, 0, 0), ζ = 0: 0 (×3), 87 (×3); ζ = 1/4*: 15 (×2), 50, 85 (×2), 97; ζ = 1/2: 32 (×2), 92, 93 (×2), 102; ζ = 3/4*: 36 (×2), 74, 101 (×2), 116; ζ = 1: 35 (×2), 51, 100 (×2), 120.", "Along (ζ, ζ, 0), ζ = 0: as above; ζ = 1/4*: 25, 43, 53, 85, 93, 100; ζ = 1/2: 45, 81, 88, 96, 103, 108; ζ = 3/4*: 44, 57, 71, 102, 104, 114; ζ = 1: 35 (×2), 51, 100 (×2), 120.", "Along (ζ, ζ, ζ), ζ = 0: as above; ζ = 1/8*: 22 (×2), 31, 85, 91 (×2); ζ = 1/4: 45 (×2), 52, 95, 98 (×2); ζ = 3/8*: 68 (×2), 73, 98 (×2), 114; ζ = 1/2: 82 (×2), 83, 92 (×2), 121."]}, "run_times": {"this_calculation": ["r²SCAN+rVV10 single point (2 atoms, 16×16×16 k-mesh): 11 s on 4 vCPUs (Intel Xeon).", "r²SCAN+rVV10 single point, 11 runs: from 16 s (4 atoms, 2,048 k-points) to 4.2 min (8 atoms, 1,024 k-points) on 16 vCPUs, summing to 17 min.", "phonopy, phonon spectrum and thermal properties from given force constants (2 atoms): 2 s on 4 vCPUs (AMD EPYC).", "phonopy, phonon dispersion from given force constants (2 atoms): 1 s on 4 vCPUs (AMD EPYC).", "Together these used 4.5 vCPU-hours."]}}